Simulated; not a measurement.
{"formula": "SrLa2S2F4", "space_group": "I4/mmm", "property": "refractive index and optical absorption", "method": {"name": "r²SCAN by independent particles, moved to HSE06's gap, without excitons, local fields, phonons or spin–orbit coupling", "program": "dft", "known_error": "In our tests on 54 crystals with direct gaps over 1.2 eV, it missed the refractive index measured below the gap by 3% on average, while Abbe numbers were about a quarter too high, and absorption near the edge was often only half the measured."}, "notes": ["r²SCAN misplaces the f levels of La, so the transitions from or to them are unreliable.", "The onsets share the error of HSE06's gap. In our tests on 150 semiconductors to which it gave 1 to 4 eV, HSE06 missed the measured gap by 0.3 eV on average, and was up to about 1 eV too narrow in ionic ones.", "Coordinates of k are in the reciprocal axes of the conventional cell.", "The remaining notes are on the crystal's structure and ground state.", "The gap in r²SCAN is typically 20 to 30% too narrow, by our tests."], "caution": "Some of these results are doubtful; see the notes after them.", "structure": {"cell": {"a": 4.062, "c": 19.747}, "sites": [["Sr", "2a", 0, 0, 0], ["La", "4e", 0, 0, 0.345], ["S", "4e", 0, 0, 0.1966], ["F", "8g", 0, 0.5, 0.0726]], "relaxed_in": "r²SCAN", "starting_structure": "a calculated one, made by putting other elements into a structure from the Materials Project or the Crystallography Open Database and relaxing it with the learned potential PET-OMat"}, "values": {"refractive_index_at_long_wavelengths": 2.07, "electronic_permittivity": 4.29, "refractive_index_at_589_nm": 2.15, "refractive_index_at_589_nm_by_polarisation": {"across c": 2.19, "along c": 2.06}, "birefringence_at_long_wavelengths": 0.108, "birefringence_at_589_nm": 0.137, "abbe_number": null, "onset_of_direct_absorption_at_1_per_μm_eV": 3.52, "onset_above_band_gap_eV": 0.78, "onset_of_direct_absorption_at_10_per_μm_eV": 4.32, "direct_absorption_at_589_nm_per_μm": 0, "efficiency_of_an_ideal_solar_cell_0.5_μm_thick_by_direct_absorption_percent": 1.7}, "ground_state": {"method": "r²SCAN", "program": "dft", "energy_above_hull_meV_per_atom": 1, "magnetic_order": "none"}, "notes_on_the_results": {"notes": ["Every transition is moved up by 0.51 eV, which makes the least direct gap 2.74 eV, as in HSE06. That is also its band gap.", "The transition across r²SCAN's least direct gap, at the zone-boundary point k = (0, 0, 1), is forbidden or nearly so: its Kane energy 2|p|²/m is under 0.01 eV. The first transition at that point whose mean Kane energy is 1 eV or more lies 0.86 eV higher.", "Direct absorption that is under 1 per μm, but can still matter in a thick piece, begins at the least direct gap of 2.74 eV.", "Some polarisation reaches 1 per μm at 3.51 eV, and at 4.29 eV all of them do, a spread of 0.78 eV. By axis, it is first reached at 3.51 eV across c and 4.29 eV along c.", "Up to 10 eV, the mean ε₂, smoothed, has peaks of 3.7 at 4.6 eV, 7.0 at 6.9 eV and 6.4 at 7.5 eV.", "The mean index rises by 0.0636 from 656 to 486 nm, for an Abbe number of 18.1, which doesn't count, since the crystal absorbs at or near those wavelengths.", "Sunlight (AM1.5G) offers 3.6 mA/cm² above the band gap of 2.74 eV, of which a film 500 nm thick on a mirror, with no reflection at its front, absorbs 0.8. With only the radiative loss of a perfect absorber with that gap, a film's efficiency would be 1.7%.", "Spin–orbit coupling, which is left out, narrows the band gap by 0.05 eV, and may move the onsets by as much."]}, "run_times": {"this_property": ["HSE06 single point with band energies (9 atoms, 64 k-points, bands at 2 k-points): 17 s on 16 vCPUs (AMD EPYC).", "r²SCAN single point with independent-particle optics, 2 runs (9 atoms, 100 k-points): 12 s (1 k-point for the optics, 44 empty bands) and 2.2 min (62 empty bands) on 4 vCPUs (AMD EPYC).", "Together these used 14 vCPU-minutes."]}}